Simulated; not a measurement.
{"formula": "Gd3TaO7", "space_group": "C222_1", "property": "Bader charges", "method": {"name": "r²SCAN, with Bader's analysis of the density", "program": "our DFT code", "known_error": "In our tests on over 100 crystals, our DFT code's and VASP's mean charges of an element differed by 0.01 e in the median, and by about 0.3 e at most, in perchlorates, where our DFT code's match a calculation with all the electrons."}, "notes": ["Sites are numbered by element in the order of the structure's list, and are given only where an element's atoms differ by 0.05 e or more.", "A Bader charge is not an oxidation state: in a salt it's usually smaller, and in an alloy it also counts how the atoms share the space.", "Our own script averages the atoms' charges, and gives any maximum of the density on a bond between two like atoms of a non-metal or metalloid to those atoms.", "The values leave out spin–orbit coupling.", "The remaining notes are on the crystal's structure and ground state.", "In a wide-gap oxide of Ti, V, Nb, Ta, Mo or W, the gap in r²SCAN is typically 0 to 15% below the measured edge of absorption, by our tests.", "r²SCAN can choose the wrong magnetic order, or give one to a crystal that really has none."], "caution": "The crystal's structure or ground state is in some doubt; see the notes after the results.", "values": {"mean_charges_e": {"Gd": 2.17, "Ta": 3.03, "O": -1.37}, "charges_of_unlike_sites_e": {"O1": -1.42, "O2": -1.35, "O3": -1.39, "O4": -1.33, "O5": -1.37}, "mean_basin_volumes_Å3": {"Gd": 14.6, "Ta": 9.0, "O": 14.1}}, "structure": {"cell": {"a": 7.589, "b": 10.627, "c": 7.524}, "sites": [["Gd", "4a", 0.0319, 0, 0], ["Gd", "8c", 0.233, 0.2678, 0.758], ["Ta", "4a", 0.5018, 0, 0], ["O", "4b", 0, 0.1288, 0.25], ["O", "4b", 0, 0.563, 0.25], ["O", "4b", 0, 0.8614, 0.25], ["O", "8c", 0.1783, 0.3727, 0.0414], ["O", "8c", 0.2027, 0.3781, 0.4759]], "relaxed_in": "r²SCAN", "starting_structure": "a calculated one from the Alexandria database"}, "ground_state": {"method": "r²SCAN", "program": "our DFT code", "energy_above_hull_meV_per_atom": 0, "magnetic_order": "antiferromagnetic", "kind_of_order_is_decided_in_this_method": false}, "notes_on_the_results": {"notes": ["The remaining notes are on the crystal's structure and ground state.", "The magnetic order is undecided, since the lowest states are too close to rank with confidence.", "The gap depends on the order: in r²SCAN and on the same k-points, another state, with a net moment of 7.0 μB per formula unit, has a gap that is 0.19 eV narrower."]}, "run_times": {"this_property": ["Our DFT code, r²SCAN single point with Bader charges (22 atoms, 128 k-points, spin-polarised): 77 s on 16 vCPUs (AMD EPYC)."]}}